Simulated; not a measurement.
{"formula": "HfZrSnN", "space_group": "P-6m2", "property": "Mössbauer parameters", "of": {"nucleus": "119Sn"}, "method": {"name": "r²SCAN", "program": "dft", "known_error": "In our tests its isomer shifts missed 27 measured ones by 0.12 mm/s on average, and its splittings were typically a quarter off, and too large for tin(II)."}, "notes": ["The parameters are for atoms at rest. Velocities are for the γ ray of 23.87 keV. The splitting has the sign of eQVzz, for the excited level's tabulated quadrupole moment Q of −132 mb (Stone, IAEA, INDC(NDS)-0833, 2021). A site's number counts its element's sites in the structure's order.", "The isomer shift is against CaSnO₃ or SnO₂, from the density at the nucleus by a straight line that is fitted to the measured shifts of 27 sites. How well it ranks similar crystals hasn't been tested.", "Spin–orbit coupling is left out, which can move the gradients at and beside Hf and Sn. In our tests it moved some heavy elements' by next to nothing, and Bi's in Bi₂Se₃ by over half."], "structure": {"cell": {"a": 3.281, "c": 14.555}, "sites": [["Hf", "2g", 0, 0, 0.3374], ["Zr", "2h", "1/3", "2/3", 0.1657], ["Sn", "1a", 0, 0, 0], ["Sn", "1d", "1/3", "2/3", 0.5], ["N", "2i", "2/3", "1/3", 0.2562]], "relaxed_in": "r²SCAN", "starting_structure": "a calculated one from the Open Quantum Materials Database"}, "values": {"sites": {"Sn1": {"isomer_shift_mm_per_s": 2.02, "quadrupole_splitting_mm_per_s": 2.25, "Vzz_1e21_V_per_m2": -27.2, "asymmetry": 0, "Vzz_axis": "along c"}, "Sn2": {"isomer_shift_mm_per_s": 1.93, "quadrupole_splitting_mm_per_s": 1.97, "Vzz_1e21_V_per_m2": -23.8, "asymmetry": 0, "Vzz_axis": "along c"}}, "mean_isomer_shift_mm_per_s": 1.97}, "ground_state": {"method": "r²SCAN", "program": "dft", "energy_above_hull_meV_per_atom": 97, "magnetic_order": "none"}, "notes_on_the_results": {"notes": ["By Löwdin's projections, Sn1's valence shell holds 1.40 s and 2.84 p electrons, of which the p orbital along the axis of Vzz holds 1.18 electrons, and the two across it 0.83 each on average; Sn2's valence shell holds 1.36 s and 2.85 p electrons, of which the p orbital along the axis of Vzz holds 1.18 electrons, and the two across it 0.84 each on average. These counts move charge from anions to cations, so they compare only between sites with like neighbours, and to about 0.03 electron. In our tests such counts followed large changes of a gradient, but not always those of about 10%. In a few test crystals an s electron was worth about +3.6 mm/s of shift, and a p electron −0.4."]}, "run_times": {"this_property": ["r²SCAN single point with electric field gradients (8 atoms, 3,750 k-points): 27 s on 16 vCPUs (AMD EPYC).", "r²SCAN single point with electric field gradients (8 atoms, 1,805 k-points): 37 s on 4 vCPUs (Intel Xeon).", "r²SCAN single point (8 atoms, 900 k-points): 35 s on 4 vCPUs (Intel Xeon).", "Together these used 12 vCPU-minutes."]}}